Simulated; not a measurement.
{"film": "amorphous InGaZnO₄ of low density (5.53 g/cm³)", "defect": "one added H", "method": "Plane-wave PAW DFT in VASP 6.6.1, with the potentials In_d, Ga_d_GW, Zn, O and H, at 450 eV, in a periodic amorphous cell of about 72 metal atoms, made self-consistent at the one k-point (¼, ¼, ¼). Each run begins with a rough one in PBEsol, which in a charged cell gives a BRMIX warning, as it starts from neutral atoms. Every run is a single point at a structure that r²SCAN relaxed in our DFT code, in a cell that a learned potential had quenched. A defect's structure is a minimum from a search about one site. It needn't be the lowest there, nor its charge the stable one. The cell has one defect for about 100 O, and a uniform background cancels any charge. Its O are matched to the perfect film's by the least movement, which also names any vacant site, and a distance from the defect is from the nearest of that site and its H. r²SCAN and LAK are meta-GGAs, and HSE06 is a screened hybrid. A quadrupole coupling, as NMR sees it, is C_Q = eQV_zz/h, where V_zz is the largest principal value in size of the electric field gradient at the nucleus, with the atoms at rest and no spin. η is that tensor's asymmetry, from 0 to 1, and near 1 the sign of C_Q means little. Q is 2.85783 for ²H, −25.58 for ¹⁷O, 772 for ¹¹⁵In, 107 for ⁷¹Ga and 122 for ⁶⁷Zn, in mb (Pyykkö, Mol. Phys. 116, 1328, 2018), the last good to 8%. The cores are frozen, so their polarisation is left out. The atoms described are any H, any hydroxyl's O, the nearest metal to any H on metal and, where electrons are trapped, the nearby metal or pair of metals whose spheres gain most s electrons in r²SCAN. Beside an H, those must also match the metals that hold the electrons in our DFT code. If that leaves no O or no metal, the most changed one is added, which is that within 4 Å whose 1s level the defect moves most, up or down. In, Ga and Zn count as bonded to O within 2.65, 2.35 and 2.5 Å, and to H within 2.45, 2.2 and 2.25, and H to O within 1.3.", "film's_making": "The film is modelled by 8 cubic, periodic and stoichiometric cells of 168 atoms, with no surface and no hydrogen of their own. A learned potential cooled each from a melt, at 10 K/ps from 1,900 to 700 K, in a swollen box that it then released, which left it less dense, with wider voids. r²SCAN relaxed the cells to zero pressure, though a cube keeps a shear stress of about 1 GPa, and aged them: it put a vacancy (neutral, and +2) or a proton at each O, or a hydride beside each metal atom, relaxed, undid that and relaxed again, and kept any form that was over 0.04 eV lower with no O–O or metal–metal bond. A wider search can still find lower ones. A sputtered or ALD film isn't made so, and its structure may differ.", "known_errors": "Against PySCF's r²SCAN with all electrons in 11 small molecules, the gradients at In, Ga and Zn were on average 10 to 12% too small with the usual potentials, and 2 to 4% with semicore ones, which free the next s and p shells. With either they were about 4% too small at O, and 3% too large at H. In four cells of amorphous InGaZnO₄, semicore potentials raised In's by 10%, Ga's by 9% and Zn's by 4%. No value here is corrected for that. In five defects' cells with the usual potentials, a cutoff of 600 eV or four k-points moved an element's in r²SCAN by under 1% on average. No larger cell was tried, and no second code has repeated a film.", "lab_check": "Against seven measured couplings of Zn, Ga and O in crystalline oxides and hydroxides, r²SCAN's median miss was 20%, which misses our bar of 15%, LAK's 20% and HSE06's 18%. r²SCAN's were 20 to 26% too small at three Ga, 43% at the one Zn, and up to 17% too large at three O. With semicore potentials, which we tried afterwards, its median miss was 18%. We found none at In or H, or in a film.", "series": "Quadrupole couplings: added H atoms in amorphous InGaZnO₄ of low density (5.53 g/cm³)", "cell": {"name": "cell 8, site 127", "atoms_with_no_defect": "In24 Ga24 Zn24 O96", "side_Å": 13.19, "film's_density_g/cm³": 5.53}, "charge": "−1", "hydrogen_is": "a hydroxyl", "atoms_within_4_Å_of_the_defect_or_described_below,_by_their_numbers_in_this_cell,_xyz_in_Å": "H 168: 0.00 0.00 0.00; O 127: -0.06 -0.88 0.43; O 110: 0.09 1.20 -1.31; Ga 32: 1.47 0.11 -1.88; In 11: -2.41 -0.77 0.73; O 158: 2.64 -0.25 -0.51; O 122: -2.25 -0.66 -1.42; In 13: 1.89 -1.74 0.99; Ga 43: 0.66 2.73 -0.40; In 8: -0.91 -2.24 -1.49; O 103: 0.44 2.57 1.41; O 91: 0.81 -1.55 -2.42; O 78: -2.48 1.27 1.19; Zn 67: -1.82 1.06 -2.19; O 165: -1.95 -1.60 2.58; Zn 49: -1.36 2.52 2.20; O 148: 0.76 -2.27 2.77; O 120: -1.83 -3.19 0.13; In 6: -0.53 -0.68 3.67; O 146: 2.36 2.96 -1.03; In 19: 2.49 -3.83 -0.79", "about_this_form": ["This form is a minimum in r²SCAN, but not in HSE06. Relaxing it in HSE06 in our DFT code led to another structure, with a move of 1.5 Å and a formation energy about 0.1 eV lower. All values here, HSE06's included, are at r²SCAN's structure.", "Its H is bonded as at charge +1, and metals nearby trap the two further electrons. Except in Ga-rich films with no In, such forms nearly always lie over their site's form at +1 in HSE06, even with the Fermi level at the conduction edge.", "The film doesn't go back once this defect is undone, so its changes include a lasting rearrangement."], "nuclei": [{"nucleus": "²H of atom 168", "is": "a hydroxyl's H", "neighbours_(and_how_many_O_each_metal_has)": "nearest O at 0.982 and 1.77 Å; its O has In at 2.20 Å (4 O), In at 2.38 Å (6 O), In at 2.50 Å (5 O)", "C_Q_MHz": {"r²SCAN": 0.238, "LAK": 0.237, "HSE06": 0.24}, "η": {"r²SCAN": 0.07, "LAK": 0.07, "HSE06": 0.07}}, {"nucleus": "¹⁷O of atom 127", "is": "a hydroxyl's O", "neighbours_(and_how_many_O_each_metal_has)": "In at 2.20 Å (4 O), In at 2.38 Å (6 O), In at 2.50 Å (5 O); H at 0.982 Å", "from_the_defect_Å": 0.98, "in_the_perfect_film": "In at 2.13 Å (5 O), In at 2.16 Å (5 O), In at 2.22 Å (5 O), In at 2.34 Å (6 O)", "moved_from_there_Å": 2.24, "in_the_perfect_film_in_r²SCAN": {"C_Q_MHz": 3.27, "η": 0.52}, "C_Q_MHz": {"r²SCAN": -5.0, "LAK": -5.25, "HSE06": -5.01}, "η": {"r²SCAN": 0.67, "LAK": 0.59, "HSE06": 0.72}}, {"nucleus": "¹¹⁵In of atom 19", "is": "a metal with a share of the trapped electrons", "neighbours": "O at 2.10, 2.17, 2.23 and 2.36 Å; nearest metal In at 2.80 Å", "from_the_defect_Å": 4.63, "in_the_perfect_film": "O at 2.04, 2.11, 2.16, 2.21 and 2.21 Å; nearest metal In at 3.06 Å", "moved_from_there_Å": 0.27, "s_electrons_gained_in_r²SCAN": 0.11, "in_the_perfect_film_in_r²SCAN": {"C_Q_MHz": -227, "η": 0.92}, "C_Q_MHz": {"r²SCAN": -237, "LAK": -246, "HSE06": -254}, "η": {"r²SCAN": 0.92, "LAK": 0.9, "HSE06": 0.89}}, {"nucleus": "¹¹⁵In of atom 13", "is": "a metal with a share of the trapped electrons", "neighbours": "O at 2.18, 2.20, 2.22 and 2.25 Å; nearest metal In at 2.80 Å", "from_the_defect_Å": 2.76, "in_the_perfect_film": "O at 2.11, 2.11, 2.13, 2.15 and 2.18 Å; nearest metal In at 3.06 Å", "moved_from_there_Å": 0.43, "s_electrons_gained_in_r²SCAN": 0.11, "in_the_perfect_film_in_r²SCAN": {"C_Q_MHz": 246, "η": 0.26}, "C_Q_MHz": {"r²SCAN": -183, "LAK": -195, "HSE06": -194}, "η": {"r²SCAN": 0.51, "LAK": 0.5, "HSE06": 0.5}}], "other_atoms_within_4_Å": {"columns": "the atom (and its neighbours), its distance from the defect in Å, C_Q in MHz in the perfect film in r²SCAN, the same here in r²SCAN, LAK and HSE06, and η here in r²SCAN", "rows": ["O 110 (Ga2Zn) 1.77 4.89 4.68 4.47 4.80 0.53", "Ga 32 (4 O) 2.39 -10.6 8.1 8.1 8.4 0.30", "In 11 (6 O, was 4 O) 2.63 139 174 172 182 0.64", "O 158 (InGa2) 2.70 6.13 5.72 5.33 5.94 0.28", "O 122 (In2Zn) 2.74 5.09 4.48 4.18 4.66 0.14", "Ga 43 (4 O) 2.83 -10.3 -10.6 -10.7 -11.1 0.28", "In 8 (5 O) 2.84 -149 263 259 277 0.41", "O 103 (Ga2Zn) 2.96 4.31 4.61 4.25 4.76 0.59", "O 91 (InGaZn) 2.99 4.34 4.83 4.46 5.08 0.42", "O 78 (InGaZn) 3.03 5.52 5.41 5.12 5.59 0.27", "Zn 67 (4 O) 3.04 18.9 -21.7 -22.0 -22.4 0.53", "O 165 (In3) 3.61 5.19 3.55 3.18 3.66 0.60", "Zn 49 (4 O, was 5 O) 3.61 -14.8 12.4 12.8 13.1 0.82", "O 148 (In3Zn) 3.66 -1.89 0.63 0.54 0.65 0.32", "O 120 (In3Zn) 3.68 2.62 3.90 3.67 -4.05 0.97", "In 6 (5 O) 3.77 248 -296 -292 -313 0.85", "O 146 (Ga2Zn) 3.93 4.11 5.02 4.72 5.18 0.57"]}, "run_times": ["r²SCAN ground state, with core levels and field gradients, in VASP, 2 runs (168 to 169 atoms): 876 to 925 s each on 16 vCPUs (AMD EPYC).", "LAK ground state, with core levels and field gradients, in VASP (169 atoms): 914 s on 16 vCPUs (Intel Xeon).", "HSE06 ground state, with core levels and field gradients, in VASP (169 atoms): 3,986 s on 16 vCPUs (AMD EPYC)."]}